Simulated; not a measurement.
{"formula": "CaTiO3", "space_group": "Pm-3m", "property": "shifts of the vibrations at Γ with pressure", "method": {"name": "harmonic modes at Γ, from force constants by perturbation theory in r²SCAN, in cells with 2% less and more volume, with the shape and atoms relaxed", "program": "The DFT code, with our own scripts for the modes and their slopes", "known_error": "In our tests on 14 insulators without moments, half of 62 measured slopes, all under 10 cm⁻¹ per GPa, were met within 0.4, and nine in ten within 1.1."}, "notes": ["A Grüneisen parameter is −d ln ν/d ln V, and a slope is that times the frequency over the bulk modulus, both at zero pressure and 0 K.", "A line whose frequency is imaginary or zero is given no shift.", "Polar modes are taken at their transverse frequencies.", "A negative frequency is an imaginary one.", "The remaining notes are on the crystal's structure and ground state.", "The gap in r²SCAN is typically 20 to 30% too narrow, by our tests."], "caution": "Some of these results are doubtful; see the notes after them.", "structure": {"cell": {"a": 3.852}, "sites": [["Ca", "1a", 0, 0, 0], ["Ti", "1b", 0.5, 0.5, 0.5], ["O", "3c", 0, 0.5, 0.5]], "relaxed_in": "r²SCAN", "starting_structure": "a calculated one from the Materials Project"}, "values": {"highest_mode_slope_cm-1_per_GPa": null, "highest_mode_gruneisen_parameter": null, "least_gruneisen_parameter_of_modes_from_50_cm-1": null, "modes": [{"frequency_cm-1": -131, "symmetry": "T1u", "allowed_in": "infrared", "gruneisen_parameter": null, "slope_cm-1_per_GPa": null, "kinetic_energy_and_motion": "O 61%, Ca 33%"}, {"frequency_cm-1": 175, "symmetry": "T2u", "allowed_in": "neither Raman nor infrared", "gruneisen_parameter": null, "slope_cm-1_per_GPa": null, "kinetic_energy_and_motion": "O 100%"}, {"frequency_cm-1": 183, "symmetry": "T1u", "allowed_in": "infrared", "gruneisen_parameter": null, "slope_cm-1_per_GPa": null, "kinetic_energy_and_motion": "Ti 59%, Ca 37%"}, {"frequency_cm-1": 589, "symmetry": "T1u", "allowed_in": "infrared", "gruneisen_parameter": null, "slope_cm-1_per_GPa": null, "kinetic_energy_and_motion": "O 99%; stretches Ti–O"}], "bulk_modulus_GPa": 195}, "measured": ["Measured on CaTiO3 (perovskite, Pnma): bulk modulus 177 GPa (adiabatic aggregate value).", "Measured on CaTiO3 (Pnma): bulk modulus 176 GPa."], "ground_state": {"method": "r²SCAN", "program": "dft", "energy_above_hull_meV_per_atom": 66, "magnetic_order": "none"}, "notes_on_the_results": {"notes": ["An imaginary frequency means that in r²SCAN the crystal would distort along that vibration. Moving the atoms along the vibration at 131i cm⁻¹ would lower the space group to P4mm, R3m or Amm2, or further, depending on how its components are combined.", "No shift counts as a value, since the structure is unstable as calculated.", "Its harmonic spectrum, by frozen waves, has a mode of 208i cm⁻¹ at R, so the crystal may distort at 0 K, and all of this is for the undistorted structure.", "The remaining notes are on the crystal's structure and ground state.", "The crystal lies 66 meV per atom above another structure of this formula, a measured one (COD 1567488) in space group Pnma."]}, "run_times": {"this_property": ["r²SCAN relaxation in a fixed cell, 3 runs (5 atoms, 686 k-points, 1 step): 4 to 6 s each on 4 vCPUs, summing to 16 s.", "r²SCAN DFPT Γ-point phonons with their ground state, 3 runs (5 atoms, 256 k-points): 14 to 15 s each on 4 vCPUs (AMD EPYC), summing to 44 s.", "Together these used 4.0 vCPU-minutes."]}}